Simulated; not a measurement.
{"film": "amorphous In–Ga oxide (In:Ga = 2:1)", "defect": "one added O", "series": "Added O atoms in amorphous In–Ga oxide (In:Ga = 2:1), from site to site", "method": "Plane-wave PAW DFT in our DFT code, at the one k-point (¼, ¼, ¼) and at the film's own fixed lattice. r²SCAN found the structures, with the middle of a smooth cutoff at 330 eV in the searches and then at 540 eV. HSE06, DD-PBE0 and HISS are single points at those structures, at 510 eV. DD-PBE0 has 1/ε∞ = 0.259 of exact exchange, by the film's calculated ε∞, and HISS is a double range-separated hybrid. An even number of electrons was relaxed without spin, and then tested for a lower magnetic state in r²SCAN, but in the hybrids only at a peroxide's saddles with a narrow gap. \"HSE06, relaxed\" is no single point, but has each structure converged again in HSE06. At each charge DFT relaxed starting structures about the site. Where a first round of those gave a form of the wanted sort, with an even number of electrons, a learned potential proposed more. The lowest form of that sort was taken, which needn't be the lowest in the cell. Where hops were searched, it then settled, step by step, into any lower minimum that it reaches with its charge kept, either over less than 0.2 eV or, if that minimum is no hop away, by a way no higher than its lowest hop. The film wasn't annealed about it. At −2 the added O is an oxide ion like the rest, and is taken to be the one that is left over when all O are matched to the perfect film's sites by the least movement. At 0 two O are bonded, as a peroxide. The first starts lay within about 3.5 Å of the chosen O, and were followed wherever they relaxed to. The charge −1, which has one hole within 4.2 Å of the added O, was searched from their forms. A single hole counts as trapped if two atoms have at least 0.45 of its spin in r²SCAN, by Hirshfeld's moments. r²SCAN tends to spread a hole, and to distort the film too little about it. It may find none where a hybrid would, and the hybrids' single points may bind one too weakly. That, or a missed form, would make the correlation energy U too low. So a hole was also relaxed in HSE06 directly, with the metals pushed back from one O near the defect, and the spin set there. It began from r²SCAN's lowest minimum, or from the form with no hole, and r²SCAN's starts may include its result. In \"HSE06, relaxed\", levels and comparisons between sites take the lower of the two forms, unless that hole went over 4.2 Å away. Where it's over 0.1 eV the lower, those comparisons leave out the other methods' values that involve this charge, as a film's means always do. They leave out those values in every method where HSE06's hole didn't stay at the defect, and r²SCAN's lies over 0.2 eV above one that spread or went elsewhere. A formation energy has the Fermi level at the same method's conduction edge, counts O from ½O₂ at rest, and has Kumagai and Oba's correction for a charge's images. A level (q/q′) is the Fermi level at which those charges' lowest forms tie. Unless they say otherwise, levels are counted from the same method's conduction edge in the perfect cell, with its atoms at rest, so a positive one is in the band. The valence edge is that cell's highest filled level, and a level under it means that the holes would rather be in the band. Two charges' forms may lie at different places, and what is calculated from both then includes the energy of that move. The edges are from a 2×2×2 mesh through Γ. Electrons that spread over more than a quarter of the atoms are the band's, and give no value. Atoms' charges and spins, lengths and harmonic wavenumbers are r²SCAN's, the last with all but the defect's own atoms held. A free energy adds the ideal gases, those atoms' modes and an O₂'s spin states, less the chosen O's three modes for each O of the film that those atoms include or replace, and no other change in the film's vibrations or edges. To see whether the glass itself had relaxed, each of r²SCAN's forms was undone and relaxed, which can miss a gain. A form one hop away wasn't, and may include one. It's the end of a hop that was recorded, and others may end lower. In, Ga and Zn count as bonded to O, F or N within 2.65, 2.35 and 2.5 Å, and to Cl within 0.35 more. Two anions are bonded within 2.1 Å, or 2.3 with Cl. A metal's count of O leaves out an added O₂. Its bond to O is broken or made if it passes that length by 0.15 Å on both sides. Coordinates are in Å from the middle of the defect's anions, or from the O that has most of a lone hole, as are a form's distances to the chosen site and to other forms. The film's change leaves out any atom that is added or taken out, with its bonds.", "film's_making": "The film is modelled by 8 cubic, periodic and stoichiometric cells of 180 atoms, with no surface and no hydrogen of their own. A learned potential cooled each from a melt, at 10 K/ps from 1,900 to 700 K, at no pressure. r²SCAN relaxed the cells to zero pressure, though a cube keeps a shear stress of about 1 GPa, and aged them: it put a vacancy (neutral, and +2) or a proton at each O, or a hydride beside each metal atom, relaxed, undid that and relaxed again, and kept any form that was over 0.04 eV lower with no O–O or metal–metal bond. A wider search can still find lower ones. A sputtered or ALD film isn't made so, and its structure may differ.", "known_errors": "At 30 sites of ten such defects in three compositions, r²SCAN's search was repeated with up to twice the starts and other random shakes. Of their 55 forms, 51 kept their energy within 0.05 eV. The other four differed by 0.3 to 0.5 eV (20 to 35% of r²SCAN's mean gap), two each way, so a search can miss a lower form. In cells four times as large, relaxed again in r²SCAN at the lower cutoff and with no new search, 55 formation energies moved by 0.13 eV, and 39 levels by 0.12 (root mean squares; both about 9% of that gap). Those of charged added O, of two holes and of two trapped electrons moved by up to 0.5. At the same structures, 16 r²SCAN levels differed in VASP by 0.04 eV, and 47 formation energies by 0.08 (root mean squares; 3 and 6% of that gap). From each method's conduction edge, 27 two-electron levels of added O, and of N, F or Cl in an O's place, lay on average 0.60 eV higher in r²SCAN than in the RPA with G₀W₀'s edge, and 0.42 higher in HSE06 (20 and 14% of G₀W₀'s gap). DD-PBE0's and HISS's differed from the RPA's by 2 and 4% of it (root mean squares).", "lab_check": "No energy or level of this defect in an amorphous film was compared with a measurement, so those and their trends with composition are unchecked. We found no sound measured energy of a peroxide of In, Ga or Zn. In crystals, the enthalpies of making Li₂O₂, SrO₂ and BaO₂ from their metals' oxides and O₂ were compared with measured ones, at 298 K and with r²SCAN's harmonic modes. HSE06's were too high by 0.29 eV for each added O (a root mean square; 49% of their size), which misses our bar of 0.2 eV, DD-PBE0's by 49%, HISS's by 41% and r²SCAN's by 27%. HSE06's changes between metals were off by 17% of the measured changes, within our bar of 50%. HSE06's gap of amorphous InGaZnO₄ is 21% under measured ones, and DD-PBE0's and HISS's are 8 to 9% over.", "cell": {"atoms": "In48 Ga24 O108", "side_Å": 13.19, "film's_density_g/cm³": 6.44}, "site": "cell 3, site 124, an O that was chosen at random, apart from its cell's others", "cell's_gap_eV": {"r²SCAN": 1.37, "HSE06": 2.39, "DD-PBE0": 3.17, "HISS": 3.37, "HSE06, relaxed": 2.44}, "calculated_static_permittivity_in_the_correction": 14.8, "charges": [{"charge": "0", "starting_structures": "45", "it_is": "a peroxide ion", "bonds": ["O–O at 1.480 Å"], "its_anions": [{"atom": "O", "its_metals_(and_how_many_O_each_has)": "Ga at 1.98 Å (6 O), In at 2.26 Å (6 O)", "Bader_charge_e": -0.75}, {"atom": "O", "its_metals_(and_how_many_O_each_has)": "In at 2.22 Å (5 O), In at 2.24 Å (6 O)", "Bader_charge_e": -0.71}], "from_the_chosen_site_Å": 3.02, "film's_change": {"furthest_move": "In by 0.87 Å", "move_over_0.5_Å": "2 In and 4 O", "bonds_broken": "2 In–O and 1 Ga–O", "bonds_made": "3 In–O"}, "atoms_within_3.5_Å_xyz": "O 0.16 -0.07 -0.72; O -0.16 0.07 0.72; Ga 0.64 -1.92 -1.23; In 1.76 -0.83 1.37; In -2.34 0.59 0.87; O 0.98 -2.57 0.58; In -0.77 0.48 -2.70; O -2.69 0.25 -1.27; O -1.23 -2.61 -0.88; O -1.45 2.54 0.80; O 1.18 2.81 -0.65; O 2.59 -1.31 -1.14; O 2.83 0.93 0.97; O 0.43 -1.19 -2.99; Ga -0.60 3.11 -0.83; Ga 1.95 2.50 0.97; O -2.85 -1.45 1.39", "its_own_atoms'_wavenumbers_cm⁻¹": [883, 483, 425, 286, 276, 191], "highest_filled_Kohn–Sham_level,_where_it's_over_the_valence_edge_and_lies_at_the_defect,_from_the_conduction_edge_eV": {"r²SCAN": -0.85, "HSE06": -1.96, "DD-PBE0": -2.75, "HISS": -3.05, "HSE06, relaxed": -1.87}, "formation_energy_eV": {"r²SCAN": 0.69, "HSE06": 0.96, "DD-PBE0": 0.95, "HISS": 0.96, "HSE06, relaxed": 0.96}, "to_add_for_a_free_energy_eV": {"against": "0.2 bar of O₂", "100 °C": 0.36}}, {"charge": "−1", "starting_structures": "9, of which 6 trapped their charge on other atoms", "its_anions": [{"atom": "O", "its_metals_(and_how_many_O_each_has)": "Ga at 1.99 Å (5 O), In at 2.12 Å (6 O), In at 2.15 Å (5 O)", "Bader_charge_e": -1.07, "spin": 0.42}], "atoms_with_at_least_0.1_of_the_hole's_spin": [{"atom": "O", "its_metals_(and_how_many_O_each_has)": "In at 2.12 Å (5 O), In at 2.13 Å (5 O), In at 2.34 Å (6 O)", "Bader_charge_e": -1.01, "spin": 0.47, "is_the_defect's_own_atom": false}, {"atom": "O", "its_metals_(and_how_many_O_each_has)": "Ga at 1.99 Å (5 O), In at 2.12 Å (6 O), In at 2.15 Å (5 O)", "Bader_charge_e": -1.07, "spin": 0.42, "from_the_first_Å": 2.23, "is_the_defect's_own_atom": true}], "from_the_chosen_site_Å": 2.98, "film's_change": {"furthest_move": "O by 1.05 Å", "move_over_0.5_Å": "2 O", "bonds_broken": "1 In–O", "bonds_made": "1 In–O"}, "atoms_within_3.5_Å_xyz": "O 0.00 0.00 0.00; Ga -1.18 0.29 -1.58; In -0.55 -1.45 1.44; In 1.79 1.03 -0.59; O -0.67 0.83 1.96; O 0.58 0.53 -2.40; O -2.39 -0.96 -0.82; O -1.50 2.10 -1.19; In -0.94 2.60 0.82; O 1.12 2.71 0.36; O 2.93 -0.63 -0.16; O -0.59 -3.12 0.10; O 1.32 -2.22 1.87; Ga -1.68 -2.66 -1.28; O -2.52 -1.25 2.05", "formation_energy_eV": {"r²SCAN": 0.38, "HSE06": 0.64, "DD-PBE0": 0.29, "HISS": 0.21, "HSE06, relaxed": 0.61}, "of_which_the_images'_correction_in_r²SCAN_eV": 0.08, "the_hole_as_it_relaxed_in_HSE06_directly,_with_that_method's_lengths_and_spins": {"its_anions": [{"atom": "O", "its_metals_(and_how_many_O_each_has)": "Ga at 2.00 Å (5 O), In at 2.10 Å (5 O), In at 2.15 Å (5 O)", "spin": 0.43}], "atoms_with_at_least_0.1_of_the_hole's_spin": [{"atom": "O", "its_metals_(and_how_many_O_each_has)": "In at 2.11 Å (5 O), In at 2.12 Å (5 O), In at 2.37 Å (5 O)", "spin": 0.5, "is_the_defect's_own_atom": false}, {"atom": "O", "its_metals_(and_how_many_O_each_has)": "Ga at 2.00 Å (5 O), In at 2.10 Å (5 O), In at 2.15 Å (5 O)", "spin": 0.43, "from_the_first_Å": 2.18, "is_the_defect's_own_atom": true}], "from_the_chosen_site_Å": 2.99, "from_the_other_charges'_forms_Å": {"0": 3.7, "−2": 0.4}, "film's_change": {"furthest_move": "O by 1.02 Å", "move_over_0.5_Å": "2 O", "bonds_broken": "1 In–O", "bonds_made": "1 In–O"}, "formation_energy_eV": {"HSE06, relaxed": 0.61}}}, {"charge": "−2", "starting_structures": "39", "it_is": "an oxide ion", "its_anions": [{"atom": "O", "its_metals_(and_how_many_O_each_has)": "Ga at 1.88 Å (5 O), In at 2.05 Å (5 O), In at 2.10 Å (5 O)", "Bader_charge_e": -1.32}], "from_the_chosen_site_Å": 2.9, "film's_change": {"furthest_move": "O by 1.25 Å", "move_over_0.5_Å": "2 O", "bonds_broken": "2 In–O", "bonds_made": "2 In–O"}, "atoms_within_3.5_Å_xyz": "O 0.00 0.00 0.00; Ga -1.19 0.47 -1.37; In -0.60 -1.12 1.62; In 1.69 1.20 -0.33; O 0.57 0.87 -2.26; O -2.51 -0.74 -0.57; O -0.81 0.97 2.45; O -1.54 2.27 -0.90; O 2.90 -0.41 0.13; O -0.68 -2.92 0.40; O 1.02 2.79 0.77; In -1.07 2.65 1.18; Ga -1.73 -2.42 -0.99; O 1.24 -1.97 2.15; In 1.27 -1.15 -2.78; O -0.79 -1.95 -2.51", "its_own_atoms'_wavenumbers_cm⁻¹": [669, 544, 232], "formation_energy_eV": {"r²SCAN": -0.49, "HSE06": -0.53, "DD-PBE0": -1.22, "HISS": -1.5, "HSE06, relaxed": -0.6}, "of_which_the_images'_correction_in_r²SCAN_eV": 0.35, "to_add_for_a_free_energy_eV": {"against": "0.2 bar of O₂", "100 °C": 0.39}}], "between_the_charges'_forms_in_r²SCAN_Å": {"0 and −1": 3.7, "0 and −2": 4.0, "−1 and −2": 0.4}, "levels_from_the_conduction_edge_eV": {"(0/−2)": {"r²SCAN": -0.59, "HSE06": -0.74, "DD-PBE0": -1.09, "HISS": -1.23, "HSE06, relaxed": -0.78}, "(0/−1)": {"r²SCAN": -0.31, "HSE06": -0.32, "DD-PBE0": -0.66, "HISS": -0.75, "HSE06, relaxed": -0.35}, "(−1/−2)": {"r²SCAN": -0.87, "HSE06": -1.16, "DD-PBE0": -1.51, "HISS": -1.71, "HSE06, relaxed": -1.21}}, "those_levels_over_the_valence_edge_eV": {"(0/−2)": {"r²SCAN": 0.79, "HSE06": 1.65, "DD-PBE0": 2.08, "HISS": 2.14, "HSE06, relaxed": 1.66}, "(0/−1)": {"r²SCAN": 1.07, "HSE06": 2.07, "DD-PBE0": 2.51, "HISS": 2.62, "HSE06, relaxed": 2.09}, "(−1/−2)": {"r²SCAN": 0.51, "HSE06": 1.23, "DD-PBE0": 1.66, "HISS": 1.66, "HSE06, relaxed": 1.23}}, "correlation_energy_U,_the_second_electron's_level_less_the_first's_eV": {"r²SCAN": -0.56, "HSE06": -0.84, "DD-PBE0": -0.85, "HISS": -0.96, "HSE06, relaxed": -0.86}, "stablest_of_these_charges_at_the_conduction_edge,_before_any_hop": {"r²SCAN": "−2", "HSE06": "−2", "DD-PBE0": "−2", "HISS": "−2", "HSE06, relaxed": "−2"}, "those_methods_agree_on_it": true, "repeats": [{"method": "r²SCAN in VASP 6.6.1, with its usual PAW potentials (In_d, Ga_d, Zn and O), at 600 eV and at the same k-point and structures. Where a filled level lies within 0.5 eV of the conduction edge, the lower of a singlet and a triplet is taken. A charged cell's PBEsol start warns of BRMIX, as it begins from neutral atoms. The gases, the alignment, the gap and the edge are VASP's own, the last two from a run at Γ alone.", "cell's_gap_eV": 1.35, "formation_energy_by_charge_eV": {"0": 0.57, "−2": -0.58}, "level_(0/−2)_from_the_conduction_edge_eV": -0.57}], "note_on_the_runs": "A run of rough relaxations has up to four, with the time of all and the steps of the longest.", "run_times": ["rough r²SCAN relaxations of a search, in our DFT code, 36 runs (180 to 181 atoms): 189 to 1,388 s each on 4 vCPUs (AMD EPYC, Intel Xeon).", "relaxations with a learned potential, and not DFT, 2 runs (181 atoms): 9 s each on one shared H100.", "r²SCAN relaxation and single point, in our DFT code, 4 runs (180 to 181 atoms): 201 to 695 s each on 8 vCPUs (AMD EPYC, Intel Xeon).", "single points in HSE06, DD-PBE0, HISS, with the search for lower states, in our DFT code, 3 runs (181 atoms): 49 to 151 s each on one H100.", "HSE06 relaxation and single point, in our DFT code, 4 runs (181 atoms): 23 to 75 s each on one H100.", "r²SCAN force constants by finite differences, in our DFT code, 3 runs (180 to 181 atoms): 549 to 915 s each on 8 vCPUs (Intel Xeon).", "the molecule O₂ in each method, in our DFT code (2 atoms): 82 s on one H200.", "rough r²SCAN relaxations of a search, in our DFT code (180 atoms): 47 s on 8 vCPUs (AMD EPYC).", "single points in HSE06, DD-PBE0, HISS, with the search for lower states, in our DFT code (180 atoms): 2,782 s on 16 vCPUs (Intel Xeon).", "HSE06 relaxation and single point, in our DFT code (180 atoms): 962 s on 16 vCPUs (Intel Xeon).", "single points in r²SCAN, HSE06, DD-PBE0, HISS, with the search for lower states, in our DFT code (180 atoms): 8,134 s on 32 vCPUs (Intel Xeon).", "single points in HSE06, with the search for lower states, in our DFT code (180 atoms): 44 s on one H100."]}